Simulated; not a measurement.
{"film": "amorphous In–Ga–Zn oxide (In:Ga:Zn = 5:1:6)", "defect": "one H in an oxygen vacancy", "method": "Plane-wave PAW DFT in VASP 6.6.1, with the potentials In_d, Ga_d_GW, Zn, O and H, at 450 eV, in a periodic amorphous cell of about 72 metal atoms, made self-consistent at the one k-point (¼, ¼, ¼). Each run begins with a rough one in PBEsol, which in a charged cell gives a BRMIX warning, as it starts from neutral atoms. Every run is a single point at a structure that r²SCAN relaxed in our DFT code, in a cell that a learned potential had quenched. A defect's structure is a minimum from a search about one site. It needn't be the lowest there, nor its charge the stable one. The cell has one defect for about 100 O, and a uniform background cancels any charge. Its O are matched to the perfect film's by the least movement, which also names any vacant site, and a distance from the defect is from the nearest of that site and its H. r²SCAN and LAK are meta-GGAs, and HSE06 is a screened hybrid. A quadrupole coupling, as NMR sees it, is C_Q = eQV_zz/h, where V_zz is the largest principal value in size of the electric field gradient at the nucleus, with the atoms at rest and no spin. η is that tensor's asymmetry, from 0 to 1, and near 1 the sign of C_Q means little. Q is 2.85783 for ²H, −25.58 for ¹⁷O, 772 for ¹¹⁵In, 107 for ⁷¹Ga and 122 for ⁶⁷Zn, in mb (Pyykkö, Mol. Phys. 116, 1328, 2018), the last good to 8%. The cores are frozen, so their polarisation is left out. The atoms described are any H, any hydroxyl's O, the nearest metal to any H on metal and, where electrons are trapped, the nearby metal or pair of metals whose spheres gain most s electrons in r²SCAN. Beside an H, those must also match the metals that hold the electrons in our DFT code. If that leaves no O or no metal, the most changed one is added, which is that within 4 Å whose 1s level the defect moves most, up or down. In, Ga and Zn count as bonded to O within 2.65, 2.35 and 2.5 Å, and to H within 2.45, 2.2 and 2.25, and H to O within 1.3.", "film's_making": "The film is modelled by 7 cubic, periodic and stoichiometric cells of 162 atoms, with no surface and no hydrogen of their own. A learned potential cooled each from a melt, at 10 K/ps from 1,900 to 700 K, at no pressure. 1 more of this film's cells was dropped for beginning to crystallise. r²SCAN relaxed the cells to zero pressure, though a cube keeps a shear stress of about 1 GPa, and aged them: it put a vacancy (neutral, and +2) or a proton at each O, or a hydride beside each metal atom, relaxed, undid that and relaxed again, and kept any form that was over 0.04 eV lower with no O–O or metal–metal bond. A wider search can still find lower ones. A sputtered or ALD film isn't made so, and its structure may differ.", "known_errors": "Against PySCF's r²SCAN with all electrons in 11 small molecules, the gradients at In, Ga and Zn were on average 10 to 12% too small with the usual potentials, and 2 to 4% with semicore ones, which free the next s and p shells. With either they were about 4% too small at O, and 3% too large at H. In four cells of amorphous InGaZnO₄, semicore potentials raised In's by 10%, Ga's by 9% and Zn's by 4%. No value here is corrected for that. In five defects' cells with the usual potentials, a cutoff of 600 eV or four k-points moved an element's in r²SCAN by under 1% on average. No larger cell was tried, and no second code has repeated a film.", "lab_check": "Against seven measured couplings of Zn, Ga and O in crystalline oxides and hydroxides, r²SCAN's median miss was 20%, which misses our bar of 15%, LAK's 20% and HSE06's 18%. r²SCAN's were 20 to 26% too small at three Ga, 43% at the one Zn, and up to 17% too large at three O. With semicore potentials, which we tried afterwards, its median miss was 18%. We found none at In or H, or in a film.", "series": "Quadrupole couplings: single H atoms in oxygen vacancies in amorphous In–Ga–Zn oxide (In:Ga:Zn = 5:1:6)", "cell": {"name": "cell 1, site 149", "atoms_with_no_defect": "In30 Ga6 Zn36 O90", "side_Å": 12.66, "film's_density_g/cm³": 6.14}, "charge": "−1", "hydrogen_is": "H on metal", "metals_about_the_vacant_site_in_the_perfect_film": "In2Zn2", "atoms_within_4_Å_of_the_defect_or_described_below,_by_their_numbers_in_this_cell,_xyz_in_Å": "the vacant site: -2.51 -0.13 0.33; H 161: 0.00 0.00 0.00; In 25: -2.45 -0.17 -1.24; Zn 61: -0.33 0.30 1.53; Zn 40: 0.46 -1.53 -0.53; In 5: -4.18 0.35 1.09; O 143: -0.82 1.34 -1.67; In 13: -2.41 -2.53 1.01; O 82: 2.04 -0.52 -1.36; O 129: -1.39 -2.20 -0.79; In 26: 1.44 1.48 -1.60; O 91: -4.16 -1.70 1.79; O 92: -1.04 -1.38 2.27; Zn 58: -1.82 2.46 -0.38; O 121: -1.03 2.15 1.53; O 133: 1.37 0.34 2.54; O 113: 1.44 -2.40 0.94; O 141: -3.22 0.55 3.16; O 115: -3.45 2.00 -1.63; O 88: 1.90 2.39 0.32; O 109: -5.53 -0.14 -0.54; O 96: -4.62 2.45 0.93; O 85: -3.37 -1.38 -2.74; Zn 51: 3.06 -1.58 -0.02; Zn 50: 1.43 -1.58 2.71; Zn 42: 2.86 1.19 1.62; Zn 62: -5.55 -2.10 0.07; Zn 71: -2.25 2.26 3.06; O 101: -3.98 -3.47 -0.22; O 94: 1.06 -2.99 -2.00; Zn 63: 1.69 -1.32 -3.14; O 90: 1.02 0.83 -3.58; In 8: -2.13 -1.14 4.00", "about_this_form": ["A wider search in r²SCAN has since found a lower form at this site and charge.", "In r²SCAN this form's highest filled level lies over the conduction edge or within 0.3 eV of it, so in a larger cell the band may take its electrons.", "Its H is bonded as at charge +1, and metals nearby trap the two further electrons. Except in Ga-rich films with no In, such forms nearly always lie over their site's form at +1 in HSE06, even with the Fermi level at the conduction edge.", "The film doesn't go back once this defect is undone, so its changes include a lasting rearrangement."], "nuclei": [{"nucleus": "²H of atom 161", "is": "an H on metal", "neighbours_(and_how_many_O_each_metal_has)": "Zn at 1.59 Å (3 O), Zn at 1.68 Å (4 O); nearest O at 2.30 and 2.51 Å", "C_Q_MHz": {"r²SCAN": 0.07, "LAK": 0.071, "HSE06": 0.072}, "η": {"r²SCAN": 0.41, "LAK": 0.41, "HSE06": 0.41}}, {"nucleus": "¹⁷O of atom 115", "is": "the most changed O within 4 Å", "neighbours_(and_how_many_O_each_metal_has)": "Zn at 1.93 Å (4 O), Zn at 2.10 Å (4 O), In at 2.13 Å (5 O), In at 2.42 Å (4 O)", "from_the_defect_Å": 3.05, "in_the_perfect_film": "Zn at 2.01 Å (4 O), Zn at 2.02 Å (4 O), Zn at 2.08 Å (5 O), In at 2.17 Å (5 O)", "moved_from_there_Å": 1.18, "in_the_perfect_film_in_r²SCAN": {"C_Q_MHz": 2.1, "η": 0.57}, "C_Q_MHz": {"r²SCAN": -2.51, "LAK": -2.36, "HSE06": -2.61}, "η": {"r²SCAN": 0.65, "LAK": 0.64, "HSE06": 0.69}}, {"nucleus": "⁶⁷Zn of atom 61", "is": "the nearest metal to an H on metal", "neighbours": "O at 1.97, 1.98 and 1.98 Å; H at 1.59 Å; nearest metal Zn at 2.84 Å", "from_the_defect_Å": 1.59, "in_the_perfect_film": "O at 1.98, 2.02, 2.03, 2.10 and 2.25 Å; nearest metal Zn at 2.92 Å", "moved_from_there_Å": 0.31, "in_the_perfect_film_in_r²SCAN": {"C_Q_MHz": 13.0, "η": 0.93}, "C_Q_MHz": {"r²SCAN": 12.0, "LAK": 12.4, "HSE06": 12.5}, "η": {"r²SCAN": 0.09, "LAK": 0.07, "HSE06": 0.07}}, {"nucleus": "¹¹⁵In of atom 25", "is": "a metal with a share of the trapped electrons", "neighbours": "O at 2.14, 2.27, 2.34 and 2.42 Å; nearest metal Zn at 2.84 Å", "from_the_defect_Å": 1.57, "in_the_perfect_film": "O at 2.07, 2.08, 2.17, 2.17 and 2.23 Å; nearest metal Zn at 3.01 Å", "moved_from_there_Å": 0.68, "s_electrons_gained_in_r²SCAN": 0.16, "in_the_perfect_film_in_r²SCAN": {"C_Q_MHz": 211, "η": 0.98}, "C_Q_MHz": {"r²SCAN": -218, "LAK": -230, "HSE06": -231}, "η": {"r²SCAN": 0.72, "LAK": 0.73, "HSE06": 0.72}}, {"nucleus": "¹¹⁵In of atom 5", "is": "a metal with a share of the trapped electrons", "neighbours": "O at 2.15, 2.17, 2.18, 2.22 and 2.29 Å; nearest metal In at 2.94 Å", "from_the_defect_Å": 1.89, "in_the_perfect_film": "O at 2.06, 2.13, 2.16, 2.17, 2.17 and 2.28 Å; nearest metal Zn at 3.09 Å", "moved_from_there_Å": 0.16, "s_electrons_gained_in_r²SCAN": 0.06, "in_the_perfect_film_in_r²SCAN": {"C_Q_MHz": 176, "η": 0.88}, "C_Q_MHz": {"r²SCAN": 88, "LAK": 96, "HSE06": 94}, "η": {"r²SCAN": 0.67, "LAK": 0.65, "HSE06": 0.66}}], "other_atoms_within_4_Å": {"columns": "the atom (and its neighbours), its distance from the defect in Å, C_Q in MHz in the perfect film in r²SCAN, the same here in r²SCAN, LAK and HSE06, and η here in r²SCAN", "rows": ["Zn 40 (4 O and 1 H, was 5 O) 1.68 14.0 12.1 12.5 12.4 0.54", "O 143 (In2Zn2) 2.30 2.38 3.19 3.10 3.30 0.50", "In 13 (5 O, was 6 O) 2.49 -93 134 134 140 0.94", "O 82 (InZn3) 2.51 3.22 2.30 2.17 2.42 0.78", "O 129 (In3Zn) 2.61 2.13 2.79 2.63 2.93 0.41", "In 26 (5 O) 2.61 179 -162 -160 -171 0.63", "O 91 (In3Zn) 2.70 2.34 3.26 3.02 3.43 0.14", "O 92 (In2Zn, was In2Zn2) 2.73 -2.23 2.52 2.36 2.70 0.40", "Zn 58 (4 O) 2.78 12.7 29.3 29.8 29.3 0.79", "O 121 (InZn3) 2.83 2.16 1.50 1.44 1.60 0.72", "O 133 (Zn4) 2.91 1.25 -1.27 -1.22 -1.27 0.48", "O 113 (Zn4) 2.95 -3.81 -3.76 -3.65 -3.86 0.57", "O 141 (In3Zn) 3.00 2.54 2.48 2.40 2.60 0.94", "O 88 (In2Zn2) 3.07 -2.67 -2.70 2.55 -2.87 0.99", "O 109 (InZn3, was In2Zn2) 3.14 -1.50 -1.72 -1.59 -1.81 0.69", "O 96 (In4, was In3Zn) 3.39 -1.75 -2.54 -2.38 -2.64 0.10", "O 85 (In2Zn2) 3.42 4.19 3.81 3.58 3.96 0.33", "Zn 51 (4 O) 3.44 -14.0 14.5 14.7 14.9 0.95", "Zn 50 (4 O, was 5 O) 3.45 13.1 16.9 17.4 17.4 0.32", "Zn 42 (4 O) 3.50 -11.0 10.4 10.7 10.8 0.98", "Zn 62 (5 O, was 4 O) 3.63 32.3 -13.1 -13.4 -13.5 0.97", "Zn 71 (4 O) 3.64 11.4 14.0 14.4 14.3 0.61", "O 101 (InZn3) 3.69 -2.28 -1.92 -1.79 2.00 0.99", "O 94 (In2Zn2) 3.75 2.94 2.98 2.80 3.18 0.80", "Zn 63 (5 O, was 4 O) 3.80 26.9 -22.2 -22.7 -23.0 0.33", "O 90 (In2Zn2, was In2Zn) 3.82 3.85 2.18 2.03 2.29 0.57", "In 8 (5 O) 3.82 206 234 230 246 0.80"]}, "run_times": ["r²SCAN ground state, with core levels and field gradients, in VASP, 2 runs (162 atoms): 495 to 756 s each on 16 vCPUs (AMD EPYC).", "LAK ground state, with core levels and field gradients, in VASP (162 atoms): 700 s on 16 vCPUs (AMD EPYC).", "HSE06 ground state, with core levels and field gradients, in VASP (162 atoms): 2,396 s on 16 vCPUs (AMD EPYC)."]}